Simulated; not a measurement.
{"formula": "LaMgH5", "space_group": "Cmcm", "property": "band gap", "method": {"name": "HSE06, without phonons or spin–orbit coupling, but for the values that name the coupling", "program": "dft", "known_error": "In our tests on 150 semiconductors to which it gave 1 to 4 eV, HSE06 missed the measured gap by 0.3 eV on average, and was up to about 1 eV too narrow in ionic ones."}, "notes": ["HSE06's band edges were sought on its k-mesh, at points where the ground state's bands lie at or near their edges, and where its own levels pointed to a narrower gap. So a place that symmetry doesn't fix is usually taken from those bands, and is only rough.", "Coordinates of k are in the reciprocal axes of the conventional cell."], "values": {"band_gap_eV": 2.43, "gap_type": "indirect", "valence_top_at": "near k = (0.15, 1, 0)", "conduction_bottom_at": "near k = (0.26, 0, 0)", "least_direct_gap_eV": 2.68, "least_direct_gap_at": "near k = (0.23, 0, 0)", "band_gap_with_spin_orbit_eV": 2.43}, "structure": {"cell": {"a": 4.414, "b": 12.598, "c": 4.969}, "sites": [["La", "4c", 0, 0.146, 0.25], ["Mg", "4c", 0, 0.4239, 0.25], ["H", "4c", 0, 0.8541, 0.25], ["H", "8e", 0.2366, 0, 0], ["H", "8f", 0, 0.3165, 0.5164]], "relaxed_in": "r²SCAN", "starting_structure": "a calculated one from the Alexandria database"}, "ground_state": {"method": "r²SCAN", "program": "dft", "energy_above_hull_meV_per_atom": 19, "band_gap_eV": 2.11, "magnetic_order": "none"}, "notes_on_the_results": {"notes": ["Spin–orbit coupling doesn't change the gap in r²SCAN on this structure, and so is taken not to change HSE06's."]}, "run_times": {"this_property": ["HSE06 single point with band energies (14 atoms, 72 k-points, bands at 10 k-points): 11 s on 16 vCPUs (Intel Xeon 6975P-C).", "r²SCAN+SOC single point with band energies (14 atoms, 72 k-points, with a search for the band edges over many further k-points): 5 s on 16 vCPUs (AMD EPYC).", "Together these used 4.3 vCPU-minutes.", "Of these, the runs added for a study of the band edges with spin–orbit coupling (methods run: r²SCAN+SOC) used 80 vCPU-seconds.", "A calculation may also rest on runs that weren't added for it."]}}